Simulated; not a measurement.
{"formula": "Ca2ZnBi2", "space_group": "P2_1/c", "property": "refractive index and optical absorption", "method": {"name": "r²SCAN+rVV10 by independent particles, moved to HSE06's gap, without excitons, local fields, phonons or spin–orbit coupling", "program": "dft", "known_error": "In our test on PbTe, whose gap spin–orbit coupling nearly closes, this method falsely made it a solar cell of 28% efficiency."}, "notes": ["If p, d or f levels of Bi form a band edge, spin–orbit coupling mixes them, which can brighten a weak or forbidden transition, though not one that parity forbids.", "The onsets share the error of HSE06's gap. In our tests on 56 compounds of Tl, Pb or Bi, HSE06 without spin–orbit coupling missed the measured gap by 0.5 eV on average, and was usually too wide.", "The remaining notes are on the crystal's structure and ground state.", "Without spin–orbit coupling, the gap in r²SCAN+rVV10 of a compound of Pb, Bi or Po can be far wider than the real one, as it is in PbTe and Bi₂Te₃.", "With spin–orbit coupling a gap in r²SCAN+rVV10 is usually too narrow, so it needn't be nearer the real one than the gap without."], "caution": "Some of these results are doubtful; see the notes after them.", "values": {"refractive_index_at_long_wavelengths": 3.77, "electronic_permittivity": 14.2, "refractive_index_at_589_nm": 4.69, "refractive_index_at_589_nm_by_polarisation": {"at 33° from c": 4.45, "along b": 4.82, "at 33° from a": 4.81}, "birefringence_at_long_wavelengths": 0.103, "birefringence_at_589_nm": 0.364, "abbe_number": null, "onset_of_direct_absorption_at_1_per_μm_eV": 0.95, "onset_above_band_gap_eV": 0.34, "onset_of_direct_absorption_at_10_per_μm_eV": 1.52, "direct_absorption_at_589_nm_per_μm": 30, "efficiency_of_an_ideal_solar_cell_0.5_μm_thick_by_direct_absorption_percent": 15.9}, "structure": {"cell": {"a": 9.283, "b": 8.057, "c": 7.826, "beta": 89.88}, "sites": [["Ca", "4e", 0.0977, 0.2423, 0.0024], ["Ca", "4e", 0.3587, 0.7179, 0.507], ["Zn", "4e", 0.3806, 0.0822, 0.6746], ["Bi", "4e", 0.1295, 0.5711, 0.2447], ["Bi", "4e", 0.3655, 0.0913, 0.2776]], "relaxed_in": "r²SCAN+rVV10", "starting_structure": "a calculated one from the Alexandria database"}, "ground_state": {"method": "r²SCAN+rVV10", "program": "dft", "energy_above_hull_meV_per_atom": 17, "magnetic_order": "none"}, "notes_on_the_results": {"notes": ["Spin–orbit coupling takes much of HSE06's gap, so this spectrum, which lacks it, may be far from the real one.", "Every transition is moved up by 0.22 eV, which makes the least direct gap 0.62 eV, as in HSE06. That is also its band gap, to within 0.02 eV.", "The transition across r²SCAN+rVV10's least direct gap, at Γ, is forbidden or nearly so: its Kane energy 2|p|²/m is under 0.01 eV. The first transition at that point whose mean Kane energy is 1 eV or more lies 0.28 eV higher.", "Direct absorption that is under 1 per μm, but can still matter in a thick piece, begins at the least direct gap of 0.62 eV.", "The polarisations' onsets lie close together: their spread, from where one reaches 1 per μm to where all do, is 0.06 eV.", "Up to 8 eV, the mean ε₂, smoothed by 0.1 eV, has a peak of 20 at 2.9 eV.", "Light of 589 nm lies above the direct gap, so the index there is the real part of a complex one, which we haven't tested and which can change fast with the wavelength. The mean index doesn't rise from 656 nm to 486, where it is 4.53 and 4.28, so it has no Abbe number.", "Sunlight (AM1.5G) offers 61.9 mA/cm² above the band gap of 0.61 eV, of which a film 500 nm thick on a mirror, with no reflection at its front, absorbs 51.8. With only the radiative loss of a perfect absorber with that gap, a film's efficiency would be 15.9%.", "Spin–orbit coupling, which is left out, leaves little or no band gap, and may move the onsets too. A solar cell's efficiency could be far from this one.", "The remaining notes are on the crystal's structure and ground state.", "Another structure of this formula, one from OQMD in space group Cmc2_1, lies 9 meV per atom below the crystal.", "Spin–orbit coupling takes the ground state's density of states at the Fermi level from 0.00 to 0.13 per eV per atom."]}, "run_times": {"this_property": ["HSE06 single point with band energies (20 atoms, 36 k-points, bands at 5 k-points): 49 s on 32 vCPUs (Intel Xeon).", "r²SCAN+rVV10 single point with independent-particle optics (20 atoms, 60 k-points, 267 bands, k·p interpolation between the k-points): 1.7 min on 16 vCPUs (Intel Xeon).", "r²SCAN+rVV10 single point with independent-particle optics (20 atoms, 60 k-points, 1 k-point for the optics, 66 empty bands): 31 s on 16 vCPUs (AMD EPYC).", "Together these used 62 vCPU-minutes."]}}